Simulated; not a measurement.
{"formula": "Mn2VSe3", "space_group": "P2_1/m", "property": "relaxed structure and formation energy", "method": {"name": "r²SCAN+rVV10", "program": "dft", "known_error": "On layered crystals in our tests, it missed measured formation enthalpies by 0.08 eV per atom and volumes by 1.9% on average. Its competing phases and elements may have used any of our builds. Put on one zero, their energies agreed within 0.13 meV per atom in nine of ten, but about one magnetic run in fifty ended in another state."}, "notes": ["The hull is built from a list of measured and predicted phases of these elements, in the same method. Most of those were relaxed by a learned potential and then loosely by DFT, which in a few left the potential's cell as it was.", "In our tests the cohesive energies of 22 transition metals missed by 0.4 eV per atom on average, and a compound carries its elements' errors in proportion.", "The states at the Fermi level are averaged over about 0.1 eV.", "A label such as Mn1 counts that element's sites, in the structure's order.", "The formation energy is relative to antiferromagnetic δ-Mn (lower in r²SCAN+rVV10 than its usual form), bcc V and trigonal Se.", "Our list of phases has no other structure of this formula, so none was compared.", "Without a U, r²SCAN+rVV10 can turn an insulating sulfide or selenide with moments into a metal, as r²SCAN did GaV₄S₈ in our tests, though most such metals had no gap in HSE06 either.", "r²SCAN+rVV10 can give a metal moments that are too large, or that the real one lacks, and can choose the wrong order.", "r²SCAN's large moments on Mn made several metals' volumes over 5% too large in our tests."], "caution": "Some of these results are doubtful; see the notes after them.", "values": {"formation_energy_eV_per_atom": -0.791, "energy_above_hull_meV_per_atom": 184, "cohesive_energy_eV_per_atom": 4.12, "band_gap_eV": 0.0, "states_at_fermi_level_per_eV_per_atom": 0.26, "unenhanced_sommerfeld_coefficient_mJ_per_K2_per_mol_of_atoms": 0.62, "density_g_per_cm3": 5.15, "volume_Å3_per_atom": 21.35, "magnetic_order": "antiferromagnetic", "kind_of_order_is_decided_in_this_method": true, "net_moment_μB_per_formula_unit": 0.0, "dimensions_of_bonding": 2, "is_polar": false, "nearest_neighbours_Å": {"Mn–Se": 2.48, "V–Se": 2.58}, "neighbours": {"Mn1": "4 Se (1 at 2.48, 2 at 2.50 and 1 at 2.68 Å), 3 V (2 at 2.85 and 1 at 2.88 Å) and 2 Mn at 2.96 Å", "Mn2": "4 Se (1 at 2.48, 2 at 2.49 and 1 at 2.51 Å), 2 Mn at 2.88 Å and 2 V at 3.01 Å [MnSe₄ tetrahedron, angles 100 to 116°]", "V": "5 Se (1 at 2.58, 2 at 2.60 and 2 at 2.69 Å) and 5 Mn (2 at 2.85, 1 at 2.88 and 2 at 3.01 Å)", "Se1": "3 Mn (2 at 2.49 and 1 at 2.51 Å) and 1 V at 2.58 Å", "Se2": "3 Mn (2 at 2.50 and 1 at 2.68 Å) and 2 V at 2.69 Å", "Se3": "2 Mn at 2.48 Å and 2 V at 2.60 Å"}, "shortest_distances_of_other_pairs_Å": {"V–V": 3.81}, "lowest_mixture_of_other_formulas": [{"formula": "MnSe", "space_group": "P6_3/mmc", "share_of_atoms": 0.667, "formation_energy_eV_per_atom": -0.93, "structure_is_from": "the Materials Project"}, {"formula": "VSe", "space_group": "P6_3/mmc", "share_of_atoms": 0.333, "formation_energy_eV_per_atom": -1.064, "structure_is_from": "the Materials Project"}], "energy_above_that_mixture_meV_per_atom": 184}, "structure": {"cell": {"a": 6.936, "b": 3.806, "c": 9.792, "beta": 97.55}, "sites": [["Mn", "2e", 0.0941, 0.25, 0.4139], ["Mn", "2e", 0.6259, 0.25, 0.0778], ["V", "2e", 0.1806, 0.25, 0.7092], ["Se", "2e", 0.5386, 0.25, 0.8206], ["Se", "2e", 0.7234, 0.25, 0.4637], ["Se", "2e", 0.9781, 0.25, 0.1637]], "relaxed_in": "r²SCAN+rVV10", "before_relaxation": {"source": "a calculated one from the Alexandria database", "space_group": "P2_1/m", "cell": {"a": 7.536, "b": 3.348, "c": 10.129, "beta": 107.17}, "sites": [["Mn", "2e", 0.0426, 0.25, 0.4311], ["Mn", "2e", 0.6019, 0.25, 0.0866], ["V", "2e", 0.2276, 0.25, 0.7111], ["Se", "2e", 0.5697, 0.25, 0.8394], ["Se", "2e", 0.7185, 0.25, 0.4711], ["Se", "2e", 0.9335, 0.25, 0.1811]]}}, "notes_on_the_results": {"notes": ["DFT reaches this structure both by itself and after a learned potential has taken the relaxation's first steps. No distortion of lower symmetry was looked for, except any that an order of spins or orbitals brings, so the crystal may be unstable against one.", "The crystal's relaxation moved far from the starting structure.", "Through its 4 Se, Mn1 shares edges with 2 Mn and 3 V, and corners with 3 Mn (Mn–Se–Mn 99 to 121°) and 2 V. Through its 4 Se, Mn2 shares edges with 2 Mn and 2 V, and corners with 3 Mn (Mn–Se–Mn 100 to 121°) and 1 V. Through its 5 Se, V shares edges with 5 Mn and 2 V, and corners with 3 Mn.", "The strongest bonds, judged by their lengths, form layers, and the shortest contact between those is Se–Se at 3.77 Å.", "It has no gap, as the valence and conduction bands overlap, by at least 0.47 eV."]}, "run_times": {"relaxation_and_ground_state": ["The learned potential PET-OMat, first guess at the structure, which DFT may not use (12 atoms): 16 s on 4 vCPUs (AMD EPYC).", "r²SCAN+rVV10 single point, 2 runs (12 atoms, spin-polarised): 1.8 min (48 k-points) and 7.1 min (40 k-points) on 4 vCPUs (AMD EPYC).", "r²SCAN+rVV10 single point (12 atoms, 192 k-points, spin-polarised, light settings): 48 s on 16 vCPUs (AMD EPYC).", "r²SCAN+rVV10 relaxation, 14 runs (spin-polarised): from 10 s (12 atoms, 60 k-points, 2 steps) to 99 s (24 atoms, 36 k-points, 14 steps) on 16 vCPUs (AMD EPYC), summing to 12 min.", "r²SCAN+rVV10 single point, 66 runs (spin-polarised, light settings): from 11 s (12 atoms, 168 k-points) to 38 s (24 atoms, 100 k-points) on 16 vCPUs (AMD EPYC), summing to 22 min.", "r²SCAN+rVV10 single point with band energies, 2 runs (24 atoms, 180 k-points, spin-polarised): 73 s (bands at 13 k-points) and 2.6 min (bands at 161 k-points) on 16 vCPUs (AMD EPYC).", "Together these used 11 vCPU-hours."]}}